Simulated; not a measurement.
{"formula": "Ce5C6Br3", "space_group": "C2/m", "property": "a calculation that gave no result", "of": {"calculation": "a calculation under pressure"}, "method": {"name": "a calculation under pressure, for the crystal as relaxed in r²SCAN", "program": "The DFT code for the ground state"}, "notes": ["The remaining notes are on the crystal's structure and ground state.", "r²SCAN leaves the 4f electron of trivalent Ce at the Fermi level, which can make an insulator a metal. A partly filled 4f shell has several states in r²SCAN, and a calculation can end in one that is up to 0.1 eV per atom above the lowest.", "r²SCAN can give a metal moments that are too large, or that the real one lacks, and can choose the wrong order."], "caution": "The crystal's structure or ground state is in some doubt; see the notes after the results.", "structure": {"cell": {"a": 22.606, "b": 3.906, "c": 16.472, "beta": 124.15}, "sites": [["Ce", "4i", 0.0001, 0, 0.3966], ["Ce", "4i", 0.0022, 0, 0.8985], ["Ce", "4i", 0.33, 0, 0.6191], ["Ce", "4i", 0.3344, 0, 0.4004], ["Ce", "4i", 0.3384, 0, 0.8518], ["C", "4i", 0.1281, 0, 0.2308], ["C", "4i", 0.1297, 0, 0.4673], ["C", "4i", 0.1983, 0, 0.2858], ["C", "4i", 0.2002, 0, 0.5169], ["C", "4i", 0.4644, 0, 0.4803], ["C", "4i", 0.4641, 0, 0.9649], ["Br", "4i", 0.1691, 0, 0.0137], ["Br", "4i", 0.1695, 0, 0.7489], ["Br", "4i", 0.4847, 0, 0.2383]], "relaxed_in": "r²SCAN", "starting_structure": "a calculated one from the Materials Project"}, "ground_state": {"method": "r²SCAN", "program": "dft", "energy_above_hull_meV_per_atom": 25, "magnetic_order": "antiferromagnetic", "kind_of_order_is_decided_in_this_method": false}, "notes_on_the_results": {"notes": ["It was stopped before it finished.", "The remaining notes are on the crystal's structure and ground state.", "One structure of this formula that might lie lower, Ce₅C₆Br₃ (from the Materials Project, a second form in space group C2/m, with 28 atoms in its primitive cell), went uncalculated, so the energy above the hull may be too low.", "The magnetic order is undecided, since the lowest states are too close to rank with confidence.", "In its magnetic order, a distortion shifts atoms by up to 0.03 Å, which is averaged out in the structure that is given."]}, "run_times": {"this_calculation": ["r²SCAN relaxation in a fixed cell, with its SCF unconverged, 7 runs (56 atoms, 96 k-points, spin-polarised): 25 to 42 min each on 32 vCPUs (Intel Xeon), summing to 3.8 h.", "r²SCAN relaxation in a fixed cell, out of memory, 6 runs (56 atoms, 96 k-points, spin-polarised): 5 to 7 s each on 32 vCPUs (Intel Xeon), summing to 39 s.", "Together these used 121 vCPU-hours."]}}